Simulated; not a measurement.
{"formula": "Fe7Co2", "space_group": "P-3m1", "property": "magnetic moments under pressure", "method": {"name": "r²SCAN, from cells of slightly less and more volume with the shape and atoms relaxed, at 0 K", "program": "dft", "known_error": "In our tests of r²SCAN on three strongly magnetic metals, the net moment's fall with pressure was within 12% of the measured one in two of them, but three times too small in YFe₂, and in 29 crystals whose d ln m/d ln V was 1 or more, another meta-GGA found no magnetic order in half, and typically differed by a factor of two in the rest."}, "notes": ["The remaining notes are on the crystal's structure and ground state.", "r²SCAN puts the magnetic metals Cr, Fe and Co too low in energy beside many of their compounds, so one that has been made can seem unstable, most of all where that element is among its competing phases.", "r²SCAN can give a metal moments that are too large, or that the real one lacks, and can choose the wrong order."], "values": {"log_moment_slope_with_log_volume": 0.5, "hydrostatic_bulk_modulus_GPa": 192}, "structure": {"cell": {"a": 4.012, "c": 7.4}, "sites": [["Fe", "1a", 0, 0, 0], ["Fe", "2c", 0, 0, 0.3305], ["Fe", "2d", "1/3", "2/3", 0.1106], ["Fe", "2d", "1/3", "2/3", 0.4495], ["Co", "2d", "1/3", "2/3", 0.778]], "relaxed_in": "r²SCAN", "starting_structure": "a calculated one from the Open Quantum Materials Database"}, "ground_state": {"method": "r²SCAN", "program": "dft", "energy_above_hull_meV_per_atom": 11, "magnetic_order": "ferromagnetic"}, "notes_on_the_results": {"notes": ["With 2% less and more volume (steps of 0.02 in ln V), and the shape and atoms relaxed, in the same magnetic order, the pressure changes by +4.06 and −3.60 GPa, which is a bulk modulus of 192 GPa. Each 1% of volume changes a by 0.33% and c by 0.33%.", "The integral of the spin density's size, which is 2.77 μB per atom, changes by −0.96% when squeezed and by +1.05% when stretched, so d ln m/d ln V is 0.50. The net moment changes by −0.153 and +0.179 μB per formula unit."]}, "run_times": {"this_property": ["r²SCAN relaxation in a fixed cell, 5 runs (9 atoms, 1,029 k-points, spin-polarised): from 20 s (2 steps) to 24 s (3 steps) on 16 vCPUs (AMD EPYC), summing to 1.8 min."]}}